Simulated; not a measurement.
{"formula": "TaCrFe4", "space_group": "P-3m1", "property": "plasma frequency and Fermi velocity", "method": {"name": "r²SCAN", "program": "The DFT code and BoltzTraP2 26.3.1", "known_error": "In our tests on 28 metals, its plasma frequencies missed the measured ones by 13% in the median and were mostly too high, most of all in the magnets Fe and FeSn, at 1.7 and 2.6 times the measured."}, "notes": ["BoltzTraP2 interpolated the bands from 16940 irreducible k-points. The sums over the Fermi surface are at 300 K, without spin–orbit coupling. The plasma frequency is Drude's, unscreened. All electrons are taken to have one mean free path λ, which isn't calculated. Correlations that make electrons heavier are left out.", "These are the figures of the magnetic order that is given, and can change much with that order.", "The remaining notes are on the crystal's structure and ground state.", "r²SCAN puts the magnetic metals Cr, Fe and Co too low in energy beside many of their compounds, so one that has been made can seem unstable, most of all where that element is among its competing phases.", "r²SCAN can give a metal moments that are too large, or that the real one lacks, and can choose the wrong order."], "structure": {"cell": {"a": 4.829, "c": 7.842}, "sites": [["Ta", "2d", "1/3", "2/3", 0.0614], ["Cr", "2d", "1/3", "2/3", 0.4417], ["Fe", "1a", 0, 0, 0], ["Fe", "1b", 0, 0, 0.5], ["Fe", "6i", 0.1689, 0.8311, 0.7488]], "relaxed_in": "r²SCAN", "starting_structure": "a guess, made by putting other elements into another crystal's structure, and relaxing or resizing it with learned potentials"}, "values": {"plasma_frequency_eV": 2.6, "rms_fermi_velocity_1e5_m_per_s": 2.07, "resistivity_times_mean_free_path_1e-16_ohm_m2": 16.8, "lowest_plasma_frequency_eV": 2.33, "highest_plasma_frequency_eV": 2.73, "resistivity_times_mean_free_path_along_best_axis_1e-16_ohm_m2": 15.3, "resistivity_times_mean_free_path_along_worst_axis_1e-16_ohm_m2": 20.8, "spin_polarisation_of_current_percent": 26}, "ground_state": {"method": "r²SCAN", "program": "dft", "energy_above_hull_meV_per_atom": 124, "magnetic_order": "ferrimagnetic"}, "notes_on_the_results": {"notes": ["The plasma frequency is 2.73 eV in the ab plane and 2.33 along c, with a root mean square of 2.60.", "The resistivity times λ is 15.3 × 10⁻¹⁶ Ω m² in the ab plane and 20.8 along c, with a harmonic mean of 16.8.", "The mean plasma frequency is 2.07 eV for the majority spin and 1.58 eV for the minority spin, which add in squares. In these sums the two spins have 0.49 and 0.31 states per eV and atom, with root-mean-square velocities of 2.10 and 2.01 × 10⁵ m/s. With one relaxation time, the current's spin polarisation is 26%, in favour of the majority spin."]}, "run_times": {"this_property": ["r²SCAN single point with band energies, 85 runs (12 atoms, 700 k-points, spin-polarised): from 21 s (bands at 373 k-points) to 1.7 min (bands at 394 k-points) on 16 vCPUs, summing to 79 min.", "BoltzTraP2, band interpolation and Boltzmann transport, 5 runs (12 atoms, 18 bands): from 7 s (419 irreducible k-points) to 1.8 min (2,938 irreducible k-points) on 4 vCPUs (AMD EPYC), summing to 2.5 min.", "BoltzTraP2, band interpolation and Boltzmann transport, 2 runs (12 atoms, 18 bands): 4.5 min (8,181 irreducible k-points) and 27 min (16,940 irreducible k-points) on 32 vCPUs (AMD EPYC).", "Together these used 38 vCPU-hours."]}}